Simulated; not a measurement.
{"formula": "K3InBr6", "space_group": "P2_1/c", "property": "relaxed structure and formation energy", "method": {"name": "r²SCAN+rVV10", "program": "dft"}, "notes": ["The hull is built from a list of measured and predicted phases of these elements, in the same method. Most of those were relaxed by a learned potential and then loosely by DFT, which in a few left the potential's cell as it was.", "A label such as K1 counts that element's sites, in the structure's order.", "The formation energy is relative to bcc K, fcc In and solid Br₂.", "The gap of a halide in r²SCAN+rVV10 is typically 25 to 35% too narrow, by our tests."], "caution": "Some of these results are doubtful; see the notes after them.", "structure": {"cell": {"a": 7.442, "b": 8.208, "c": 13.111, "beta": 123.54}, "sites": [["K", "2a", 0, 0, 0], ["K", "4e", 0.213, 0.0938, 0.7515], ["In", "2d", 0.5, 0, 0.5], ["Br", "4e", 0.1446, 0.1648, 0.4437], ["Br", "4e", 0.2792, 0.7153, 0.4333], ["Br", "4e", 0.4015, 0.0431, 0.272]], "relaxed_in": "r²SCAN+rVV10", "before_relaxation": {"source": "a calculated one from the Alexandria database", "space_group": "P2_1/c", "cell": {"a": 7.821, "b": 8.323, "c": 13.506, "beta": 124.21}, "sites": [["K", "2a", 0, 0, 0], ["K", "4e", 0.2129, 0.0792, 0.7437], ["In", "2d", 0.5, 0, 0.5], ["Br", "4e", 0.1639, 0.1756, 0.4446], ["Br", "4e", 0.2622, 0.7263, 0.4256], ["Br", "4e", 0.4045, 0.0516, 0.2753]]}}, "values": {"formation_energy_eV_per_atom": -1.606, "energy_above_hull_meV_per_atom": 0, "cohesive_energy_eV_per_atom": 3.04, "band_gap_eV": 3.41, "gap_is_direct": false, "least_direct_gap_eV": 3.49, "density_g_per_cm3": 3.54, "volume_Å3_per_atom": 33.37, "magnetic_order": "none", "dimensions_of_bonding": 3, "is_polar": false, "nearest_neighbours_Å": {"In–Br": 2.68, "K–Br": 3.16}, "neighbours": {"K1": "6 Br (2 at 3.16, 2 at 3.19 and 2 at 3.20 Å) [KBr₆ octahedron, angles 86 to 94°]", "K2": "8 Br at 3.24 to 3.89 Å [1 more Br at 4.55 Å]", "In": "6 Br (2 at 2.68, 2 at 2.69 and 2 at 2.71 Å) [InBr₆ octahedron]", "Br1": "1 In at 2.69 Å and 4 K at 3.19 to 3.82 Å", "Br2": "1 In at 2.71 Å and 4 K (3 at 3.20 to 3.45 and 1 at 3.89 Å)", "Br3": "1 In at 2.68 Å and 3 K (1 at 3.16, 1 at 3.24 and 1 at 3.25 Å)"}, "lowest_mixture_of_other_formulas": [{"formula": "KInBr4", "space_group": "Pnna", "share_of_atoms": 0.6, "formation_energy_eV_per_atom": -1.342, "structure_is_from": "the Materials Project"}, {"formula": "KBr", "space_group": "Fm-3m", "share_of_atoms": 0.4, "formation_energy_eV_per_atom": -1.979, "structure_is_from": "the Materials Project"}], "energy_above_that_mixture_meV_per_atom": -9}, "notes_on_the_results": {"notes": ["DFT reaches this structure both by itself and after a learned potential has taken the relaxation's first steps. No distortion of lower symmetry was looked for, except any that an order of spins or orbitals brings, so the crystal may be unstable against one.", "Learned potentials relaxed some other structures of this formula and put them higher, and DFT didn't calculate them, so one may still be lower.", "No moments survive from a start with parallel spins.", "The band gap is indirect, from the zone-boundary point k = (0.5, 0, 0) to Γ. The least direct gap lies at Γ. Here k is in the reciprocal axes of the conventional cell."], "on_the_method": {"known_error": "On compounds with a large volume per atom in our tests, it missed measured formation enthalpies by 0.06 eV per atom and volumes by 1.7% on average. Its competing phases and elements may have used any of our builds. Put on one zero, their energies agreed within 0.13 meV per atom in nine of ten, but about one magnetic run in fifty ended in another state."}}, "run_times": {"relaxation_and_ground_state": ["The learned potential PET-MAD, first guess at the structure, which DFT may not use (20 atoms): 16 s on 4 vCPUs (AMD EPYC).", "r²SCAN+rVV10 single point, 3 runs (20 atoms): from 11 s (18 k-points, spin-polarised) to 16 s (60 k-points) on 16 vCPUs (Intel Xeon), summing to 42 s.", "r²SCAN+rVV10 relaxation, 2 runs (20 atoms): 10 s (8 k-points, 5 steps) and 13 s (18 k-points, 6 steps) on 16 vCPUs (Intel Xeon).", "r²SCAN+rVV10 single point with band energies, 2 runs (20 atoms, 18 k-points): 15 s (bands at 42 k-points) and 17 s (bands at 69 k-points) on 16 vCPUs (Intel Xeon).", "Together these used 27 vCPU-minutes."]}}